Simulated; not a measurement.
{"formula": "HgCo(SCN)4", "space_group": "I-4", "property": "effective masses", "method": {"name": "r²SCAN without spin–orbit coupling or phonons, as the bare bands' conductivity masses, averaged over each edge's carriers at 300 K", "program": "The DFT code and BoltzTraP2 26.3.1"}, "notes": ["A carrier's mass is the harmonic mean over directions.", "The distance to the next band is the least at one k-point, among the states within 0.1 eV of the edge.", "A density-of-states mass is that of one band with both spins which would hold as many carriers.", "The moments are held in their order, which a real crystal may have lost at 300 K. Another order, even of nearly the same energy, can halve or double a heavy mass.", "Coordinates of k are in the reciprocal axes of the conventional cell.", "The remaining notes are on the crystal's structure and ground state.", "r²SCAN can choose the wrong magnetic order, or give one to a crystal that really has none."], "caution": "Some of these results are doubtful; see the notes after them.", "structure": {"cell": {"a": 11.1, "c": 4.589}, "sites": [["Hg", "2a", 0, 0, 0], ["Co", "2c", 0, 0.5, 0.25], ["C", "8g", 0.0742, 0.2777, 0.8883], ["N", "8g", 0.0451, 0.3632, 0.0183], ["S", "8g", 0.1179, 0.16, 0.7018]], "relaxed_in": "r²SCAN", "starting_structure": "a calculated one from the Materials Project"}, "values": {"electron_mass_mₑ": 5.9, "electron_masses_by_direction_mₑ": {"in the ab plane": 5.0, "along c": 9.3}, "electron_density_of_states_mass_mₑ": 5.9, "effective_density_of_conduction_states_at_300_K_per_cm3": 3.6e+20, "conduction_bottom_at": "zone-boundary point k = (0.5, 0.5, 0)", "distance_to_the_next_conduction_band_of_its_spin_eV": 0.12, "distance_to_the_conduction_bottom_of_the_other_spin_eV": 0.42, "hole_mass_mₑ": 5.0, "hole_masses_by_direction_mₑ": {"in the ab plane": 4.7, "along c": 5.7}, "hole_density_of_states_mass_mₑ": 5.1, "effective_density_of_valence_states_at_300_K_per_cm3": 2.9e+20, "valence_top_at": "near k = (1, 0, 0.4)", "distance_to_the_next_valence_band_of_its_spin_eV": 0.04, "distance_to_the_valence_top_of_the_other_spin_eV": 0.45}, "ground_state": {"method": "r²SCAN", "program": "dft", "energy_above_hull_meV_per_atom": 293, "magnetic_order": "ferromagnetic", "kind_of_order_is_decided_in_this_method": false}, "notes_on_the_results": {"notes": ["The gap of these bands, 1.87 eV, is well under HSE06's, 3.33, but HSE06 can overstate the gaps of such compounds, so either may be the nearer.", "The remaining notes are on the crystal's structure and ground state.", "The magnetic order is undecided, since the lowest states are too close to rank with confidence.", "The gap depends on the order: in r²SCAN and on the same k-points, another state, with opposed spins and no net moment, has a gap that is 0.13 eV wider.", "Without a U, the gap in r²SCAN of a compound with moments on an open d shell can be several times too narrow."], "on_the_method": {"known_error": "We have no test on magnets or on bands as narrow as its electrons' and holes', whose masses depend strongly on the functional, and whose real carriers often hop as small polarons."}}, "run_times": {"this_property": ["r²SCAN single point with band energies, 6 runs (14 atoms, 192 k-points, spin-polarised): from 15 s (bands at 1 k-point) to 49 s (bands at 320 k-points) on 16 vCPUs (AMD EPYC), summing to 3.2 min.", "BoltzTraP2, band interpolation and Boltzmann transport (14 atoms, 8 bands, 464 irreducible k-points): 5 s on 4 vCPUs (Intel Xeon).", "Together these used 51 vCPU-minutes."]}}